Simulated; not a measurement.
{"series": "Interstitial C at the perfect 60° dislocation (glide set) in diamond-cubic elements", "what_changes": "the host", "about": "These values are gathered from the members' own records, and the series may have further members that aren't given here. A pair of members is compared in the methods that have both. The methods disagree on it if two put it in opposite orders, each by more than any stated margin, and it's otherwise too close to tell if one is within that margin. Signs are counted likewise. A percentage is null where the mean size is within the margin. Agreement between methods doesn't show that they're right.", "quantities": [{"quantity": "the binding energy at the best place found, with the Fermi level at mid-gap unless a note says otherwise, in eV (positive for attraction)", "methods_and_checks": ["Plane-wave PAW DFT, on periodic arrays of dislocations 1 to 4 nm apart. r²SCAN relaxed the structures, and the other methods are single points. This kind of calculation missed its small check against measurements. In Si, r²SCAN binds neutral O 44% and neutral B 90% more strongly than measured, and neutral Au 53% more weakly, though measurements average over sites. A weaker check of sites, mostly against images of nitride alloys, passed with 9 of 10: in eight cases in GaN, AlN and diamond (four from one experiment) r²SCAN puts the solute on the observed side of the core, as its size alone would, and in GaN it picks the dislocation that gathers more Al, but not the one that gathers more Mg. Binding energies in other hosts, and the charge levels, are unchecked."], "members": [{"member": "diamond", "r²SCAN": 8.15, "HSE06": 8.14, "dielectric-dependent r²SCAN hybrid": 8.3}, {"member": "Si", "note": "In r²SCAN the clean cell would itself take up charge at that Fermi level, so the neutral line isn't the true reference there.", "r²SCAN": 1.95, "HSE06": 1.94, "dielectric-dependent r²SCAN hybrid": 1.97}], "agreement": {"margin": 0.03, "all methods": {"on_each_member's_sign": {"agree": 2, "disagree": 0}, "on_each_pair's_order": {"agree": 1, "disagree": 0}}, "HSE06 against r²SCAN": {"on_each_member's_sign": {"agree": 2, "disagree": 0}, "on_each_pair's_order": {"agree": 1, "disagree": 0}, "mean_difference": -0.01, "mean_absolute_difference_as_percent_of_the_mean_size": 0.2, "mean_absolute_difference_in_changes_between_members_as_percent_of_their_mean_size": 0.0}, "dielectric-dependent r²SCAN hybrid against r²SCAN": {"on_each_member's_sign": {"agree": 2, "disagree": 0}, "on_each_pair's_order": {"agree": 1, "disagree": 0}, "mean_difference": 0.085, "mean_absolute_difference_as_percent_of_the_mean_size": 1.7, "mean_absolute_difference_in_changes_between_members_as_percent_of_their_mean_size": 2.1}}}]}